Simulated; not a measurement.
{"formula": "TlZnScF6", "space_group": "Imma", "property": "spin–orbit splittings at the band edges", "method": {"name": "r²SCAN with spin–orbit coupling", "program": "dft", "known_error": "In our tests on 11 semiconductors with no atom heavier than tellurium, r²SCAN's split-off energies were typically 5% under the measured ones (in Carrier and Wei, arXiv:cond-mat/0403409), while its gaps are usually too narrow, and its spin splittings have had only one test against measurement (Sakano et al., arXiv:1205.3005)."}, "notes": ["The bands, and so the gap, were made self-consistent with spin–orbit coupling, with no atom moved.", "The crystal has an inversion, which with time reversal keeps every level twofold, so no band's spins are split.", "Coordinates of k are in the reciprocal axes of the conventional cell.", "The remaining notes are on the crystal's structure and ground state.", "The gap of a halide in r²SCAN is typically 25 to 35% too narrow, by our tests.", "With spin–orbit coupling a gap in r²SCAN is usually too narrow, so it needn't be nearer the real one than the gap without."], "structure": {"cell": {"a": 7.338, "b": 7.644, "c": 10.749}, "sites": [["Tl", "4e", 0, 0.25, 0.5505], ["Zn", "4c", 0.25, 0.25, 0.25], ["Sc", "4a", 0, 0, 0], ["F", "4e", 0, 0.25, 0.3154], ["F", "4e", 0, 0.25, 0.9345], ["F", "16j", 0.2008, 0.0636, 0.1181]], "relaxed_in": "r²SCAN", "starting_structure": "a calculated one from the Alexandria database"}, "values": {"r²SCAN_gap_without_the_coupling_eV": 4.48, "r²SCAN_gap_with_the_coupling_eV": 4.18, "valence_top_at": "zone-boundary point k = (0, 0, 1)", "conduction_bottom_at": "zone-boundary point k = (0, 0, 1)", "valence_spin_splitting_meV": 0, "valence_spin_splitting_coefficient_α_eV_Å": 0, "conduction_spin_splitting_meV": 0, "conduction_spin_splitting_coefficient_α_eV_Å": 0}, "ground_state": {"method": "r²SCAN", "program": "dft", "energy_above_hull_meV_per_atom": 27, "magnetic_order": "none"}, "notes_on_the_results": {"notes": ["Without the coupling, neither edge is a threefold level that lies clear of the other bands, so no split-off energy is given."]}, "run_times": {"this_property": ["r²SCAN+SOC single point with band energies (18 atoms, 3×3×3 k-mesh, with a search for the band edges over many further k-points): 15 s on 16 vCPUs (Intel Xeon)."]}}